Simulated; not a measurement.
{"formula": "LiTaO3", "space_group": "R3c", "property": "point defect", "of": {"defect": "Ti on Li's site"}, "method": {"name": "r²SCAN supercell at one k-point, searched from several starting structures in PBEsol, corrected for its size, and set against HSE06's band edges, with the energies of the states that are stable or nearly so from a larger supercell of 190 atoms", "program": "VASP 6.6.1, with our DFT code for the band edges and the permittivity, and pydefect 0.10.1 for the correction", "known_error": "Twenty-nine levels of Ti to Cu, nearly all in tetrahedral semiconductors, were 0.2 eV from measured ones on average, but both in gaps of over 3.5 eV were 0.8 too high; formation energies were 0.5 eV off for Schottky and Frenkel pairs, nearly all in halides, and a like calculation of neutral oxygen vacancies was 0.8 eV off; those tests had no larger supercell. This method failed a later check on 3d metals on a host atom's site, though it would have passed without the cases in Ge. It missed 8 of 35 measured levels, and we allowed at most a fifth. With each missed one put at a band edge, it was off by 19% of the gap on average, and a guess of mid-gap by 23%. That leaves out 10 more, which it hadn't been run for. Of the 19 in hosts other than Ge it missed 1, and was off by 10%, against that guess's 24%."}, "notes": ["Charges from +3 to −1 were calculated, in a supercell of 80 atoms whose images lie 10.3 Å apart. There, at one mean-value k-point, away from Γ, VASP relaxed 24 defect structures with PBEsol, and then, with r²SCAN, the best at each charge that the defect held. A relaxation stops, often at its first step in the second functional, once it is predicted to gain under 4 meV more in the first or 8 meV in the second, and that gain is counted. One that runs out of steps may have up to 50 meV left. The size correction (after Kumagai and Oba) uses a static permittivity of 33 to 39 by axis.", "The remaining notes are on the crystal's structure and ground state.", "In a wide-gap oxide of Ti, V, Nb, Ta, Mo or W, the gap in r²SCAN is typically 0 to 15% below the measured edge of absorption, by our tests.", "With spin–orbit coupling a gap in r²SCAN is usually too narrow, so it needn't be nearer the real one than the gap without."], "caution": "Some of these results are doubtful; see the notes after them.", "values": {"host_band_gap_eV": 5.38, "stable_charges": [3, 2, 1, 0, -1], "transition_levels": [{"charges": "+3/+2", "above_valence_band_eV": 3.91, "below_conduction_band_eV": 1.47}, {"charges": "+2/+1", "above_valence_band_eV": 4.57, "below_conduction_band_eV": 0.81}, {"charges": "+1/0", "above_valence_band_eV": null, "below_conduction_band_eV": null}, {"charges": "0/-1", "above_valence_band_eV": null, "below_conduction_band_eV": null}], "formation_energy_with_fermi_level_at_valence_band_top_eV": {"+3": -11.88, "+2": -7.96, "+1": -3.39, "0": null, "-1": 6.56}, "formation_energy_with_fermi_level_in_mid_gap_eV": -3.8, "growth_for_these_energies": {"favours_the_defect": "most", "chemical_potentials_from_elements_at_0_K_eV": {"Ti": -1.25, "Li": -1.41}, "in_equilibrium_with": ["solid Ti₂O₃ from the Materials Project", "solid TiTa₃O₆ (structure by analogy)"]}, "unpaired_electrons": {"+3": 0, "+2": 1, "+1": null, "0": 3, "-1": 0}, "capture_of_a_carrier": {"charge_before": 2, "captures": "hole", "zero_phonon_line_eV": 3.91, "relaxation_energy_eV": 1.1, "mean_phonon_energy_meV": 75, "huang_rhys_factor": 14.6, "classical_barrier_to_nonradiative_capture_eV": 1.81, "emission_peak_if_radiative_eV": 2.82, "emission_width_at_300_K_eV": 0.71}}, "structure": {"cell": {"a": 5.136, "c": 13.8}, "sites": [["Li", "6a", 0, 0, 0], ["Ta", "6a", 0, 0, 0.2168], ["O", "18b", 0.0471, 0.3437, 0.2856]], "relaxed_in": "r²SCAN", "starting_structure": "a measured one from the Crystallography Open Database"}, "ground_state": {"method": "r²SCAN", "program": "our DFT code", "energy_above_hull_meV_per_atom": 0, "magnetic_order": "none"}, "notes_on_the_results": {"notes": ["Aligned by the mean electrostatic potential, HSE06's valence-band top lies 0.73 eV below r²SCAN's, and its conduction-band bottom 0.31 eV above r²SCAN's, whose gap is 4.35 eV with the supercell's settings. These values leave out spin–orbit coupling, which narrows the ground state's gap by 0.13 eV. Unless it is said below, a deep level stays put while those edges move, so its depth changes by that edge's shift.", "With r²SCAN, VASP also relaxed the states that are stable or nearly so in a larger supercell, of 190 atoms whose images lie 13.7 Å apart, and corrected them likewise. That changed their energies by +0.06 eV at +3, −0.02 eV at +2, −0.01 eV at +1, −0.04 eV at 0 and +0.01 eV at −1. The results include those changes, while the structures, the relaxation that follows a capture and any other state's energy are the first cell's. Counting from the valence-band top, the first cell alone gave (+3/+2) at 3.99 eV; (+2/+1) at 4.57 eV; (+1/0) at 4.90 eV; (0/−1) at 5.02 eV. Not all of that is settled.", "At a charge of +3, it has 6 O at 1.91 to 2.08 Å, where Li had 6 O at 2.04 to 2.27 Å. At a charge of +2, with one unpaired electron and 82% of the atoms' spin on one Ti, it has 6 O at 2.01 to 2.09 Å, where Li had 6 O at 2.04 to 2.27 Å. At a charge of +1, with two unpaired electrons and 67% of the atoms' spin on one Ti, it has 6 O at 2.03 to 2.15 Å, where Li had 6 O at 2.04 to 2.27 Å. At a charge of 0, with three unpaired electrons and 50% of the atoms' spin on one Ti, it has 6 O at 2.07 to 2.14 Å, where Li had 6 O at 2.04 to 2.27 Å. At a charge of −1, it has 6 O at 2.05 to 2.19 Å, where Li had 6 O at 2.04 to 2.27 Å, and lies 0.4 Å off the site.", "At a charge of +2 the defect can capture a hole from the valence-band top, which frees 3.91 eV. The atoms then move, by 1.9 amu^½ Å in mass-weighted distance, and give 1.10 eV to phonons, so the emission peaks at 2.82 eV. Of that relaxation, 0.48 eV is the correction for the cell's size, mostly for the ions' polarisation beyond it. The motion and its forces are only those within the cell. By the forces that set off that motion, the phonons' mean energy is 75 meV, and so the Huang–Rhys factor is 15. That makes the band 0.68 eV wide at half its height in the cold, and 0.71 eV at 300 K. The two states' parabolas cross 1.8 eV up, which is the classical barrier to capture without light. Any error in HSE06's gap passes into these energies. Stiff modes rule the phonons' mean energy, so the Huang–Rhys factor is a lower bound. This isn't the light of a transition within Ti's own d or f shells, which wasn't calculated. The hole is taken from its band's edge, though by this method it first traps itself in this crystal, by 0.79 eV, which would lower the zero-phonon line by as much. In our tests in GaN, this method's emission peaks were 0.15 to 0.9 eV too low.", "Where Ti has a partly filled d or f shell, its levels are less sure, since r²SCAN misplaces such a shell. The spin isn't settled, since in the first supercell, with no unpaired electrons the charge of +1 lies only about 0.09 eV higher than with two.", "These numbers aren't settled, and are only for information. With the Fermi level at the valence-band top, the formation energy came out at 1.48 eV at a charge of 0. Counted from the valence-band top, the runs put the level (+1/0) at 4.88 eV and the level (0/−1) at 5.07 eV.", "O₂ is taken as no richer than at 1000 K and 1 bar, and all else is at 0 K. With the Fermi level less than 3.98 eV above the valence-band top its energy is below zero, so it would form until it had pushed the Fermi level back.", "The energy at a charge of 0 and the levels beside it aren't settled, since they turn on whether one of its orbitals shifts with a band edge from r²SCAN to HSE06. Each charge's spin was chosen at a k-point that splits degenerate levels, and in PBEsol unless another came close there, so a higher one may be the true one. Only the nearest neighbours are listed, so longer bonds may be left out. In such a compound of Ta, HSE06's gap may be too wide as well as too narrow, and the levels' depths err with it. The edges' error also passes into the formation energies of charged states, and of those with a shallow or localised carrier.", "The functionals r²SCAN and HSE06 agree that this defect can turn positive (a donor level) or negative (an acceptor level), and that it is stable at a charge of +3, +2, +1, 0 and −1. A level counts here however deep it is, and needn't dope the crystal. The defect has no settled list of charges in DD-RSH-CAM. Of the levels that can be compared, (+3/+2) differs most: r²SCAN and HSE06 put it 73% and 67% of the way up their gaps, and differ by 6% of the gap. Levels that aren't settled in r²SCAN, HSE06 or DD-RSH-CAM are left out of this comparison, and the functionals may differ more on those. These results aren't independent: each hybrid starts from r²SCAN's structures and spins and tries no other charge, and r²SCAN takes HSE06's band edges.", "The remaining notes are on the crystal's structure and ground state.", "Learned potentials relaxed some other structures of this formula and put them higher, and DFT didn't calculate them, so one may still be lower."]}, "run_times": {"this_property": ["Our DFT code, r²SCAN single point (10 atoms, 108 k-points): 4 s on 4 vCPUs (Intel Xeon 6975P-C).", "Our DFT code, HSE06 single point with band energies (10 atoms, 4×4×4 k-mesh, bands at 3 k-points): 14 s on 16 vCPUs (Intel Xeon).", "Our DFT code, r²SCAN single point with band energies (10 atoms, 6×6×6 k-mesh, bands at 4 k-points): 6 s on 4 vCPUs (AMD EPYC 9R45).", "Our DFT code, r²SCAN DFPT Γ-point phonons, permittivity and Born charges with their ground state (10 atoms, 108 k-points, further k-points of its own for the field's response): 42 s on 4 vCPUs (Intel Xeon Platinum 8259CL).", "pydefect, finite-size charge corrections, 32 runs: 2 to 3 s each on 4 vCPUs (AMD EPYC), summing to 73 s.", "Its runs, timed or not, include those on the perfect crystal, and any on an element, but not those behind its hull of competing phases."]}}